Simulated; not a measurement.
{"formula": "Ba5Pd2Sn", "space_group": "I4/mcm", "property": "magnetic ground state among collinear orders", "method": {"name": "r²SCAN", "program": "dft", "known_error": "On metals with no moment on V to Ni or in an f shell in our tests, it told rightly whether a magnet has a net moment or is an antiferromagnet in 4 of 7, gave moments to 7 of 18 that have no magnetic order, and made weak magnets' moments several times too large. Its competing phases and elements may have used any of our builds. Put on one zero, their energies agreed within 0.13 meV per atom in nine of ten, but about one magnetic run in fifty ended in another state."}, "notes": ["The values with spin–orbit coupling rest on a further run, with no atom moved and the spins started along c. All the others leave it out."], "caution": "Some of these results are doubtful; see the notes after them.", "values": {"magnetic_order": "ferromagnetic", "kind_of_order_is_decided_in_this_method": false, "net_moment_μB_per_formula_unit": 0.41, "magnetisation_T": 0.016, "spin_polarisation_at_fermi_level_percent": -14, "with_spin_orbit": {"net_spin_moment_μB_per_formula_unit": 0.46}, "without_it_on_the_same_k_points": {"net_spin_moment_μB_per_formula_unit": 0.46}, "list_of_orders": [{"order": "parallel spins", "energy_meV_per_magnetic_atom": 0}, {"order": "no moments", "energy_meV_per_magnetic_atom": 6.4}]}, "structure": {"cell": {"a": 8.75, "c": 15.824}, "sites": [["Ba", "4c", 0, 0, 0], ["Ba", "16l", 0.1701, 0.6701, 0.1378], ["Pd", "8h", 0.3833, 0.8833, 0], ["Sn", "4a", 0, 0, 0.25]], "relaxed_in": "r²SCAN", "starting_structure": "a calculated one from the Alexandria database"}, "ground_state": {"method": "r²SCAN", "program": "dft", "energy_above_hull_meV_per_atom": 21}, "notes_on_the_results": {"notes": ["By their coarse meshes of k-points, the list's energies can be several meV off.", "The polarisation is averaged over about 0.1 eV, and is negative since it favours the minority spin.", "The magnetic order is undecided, since a rougher run with opposed spins, which are slight within the atomic spheres, ended near or below parallel spins and wasn't followed up. The values are for the lowest of the other states. The moment lies between the atoms. DFT often gives a metal weak moments that the real one lacks, so this one's may not be real.", "No state is clearly lower than this one, of those found from seven collinear starts. The list's distances and energies, per Ba or Sn atom, are from rougher runs with fewer k-points, on the structure relaxed from parallel spins. With the two compared states relaxed and with the full k-points, the best other state lies 4.9 meV per Ba or Sn atom higher. One rougher run, whose opposed spins are slight within the atomic spheres, ended 1.1 meV per Ba or Sn atom above parallel spins, and isn't counted among the other states. So parallel spins may lead by less or not at all."]}}